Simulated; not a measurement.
{"material": "amorphous Hf₇₇Al₂₃ oxide", "family": "amorphous high-κ oxides", "design": {"base": "Hf", "second": "Al", "second_percent": 23, "third": null, "third_percent": 0, "fourth": null, "fourth_percent": 0, "nitrogen": 0}, "nominal_atomic_percent": {"Al": 7.97, "Hf": 26.69, "O": 65.34}, "method": "One cell of this glass, which learned potentials quenched from the melt and DFT then relaxed. One cell's values scatter about the glass's. Springs kept the hot anions from pairing. So fast a quench leaves more disorder than a real glass has, and the composition may really crystallise or unmix. VASP then calculated the cells in r²SCAN+rVV10 at one k-point, without spin. A cell counts as relaxed if no force is over 0.15 eV/Å. A learned potential proposes how the ions follow a strain or a field, and directions in which it slides are pinned. That can leave one cell's modulus a fifth too high. The moduli are Voigt's averages, an upper bound. Neighbours are counted within 1.32 times the cation's usual distance to its three nearest anions, and their means are over the cations. The mean bond length averages each kind of bond's median. The formation energy is from the elements' crystals and molecules, whose runs had their own cutoff and k-meshes, with no correction. The electrons' responses are plain r²SCAN's. The spectrum is of independent electrons on a finer mesh, with the empty bands raised by HSE06's shift. Tauc's line is fitted where α is 30,000 to 200,000 per cm, and no gap is given where it ends well below the cells' lowest transitions. The index is at 633 nm, from ε∞ in a finite field, with that spectrum's dispersion.", "check_against_measurements": {"summary": "Against measurements on dense films and bulk glasses of oxides and oxynitrides, this method's mean error, and its root-mean-square error in a change, were: density 1% low and 5% (45 cases); Young's modulus 18% low and 21% (29 cases); index 1% high and 3% (34 cases); dielectric constant κ 3% low and 37% (76 cases); Tauc gap 13% low and 23% (31 cases, and 1 with no value). Over amorphous materials of all sorts, they were 1% high and 2% for 50 bond lengths, and 1% high and 13% for 53 coordination numbers. No formation energy or thermal conductivity was compared.", "properties": {"density": {"bar": "met", "least_change_taken_as_resolved": "12%"}, "Young's modulus": {"bar": "missed, with an error in a change of 21% (23% among films), against a bar of 11% and 64% for predicting no change", "least_change_taken_as_resolved": "26%"}, "refractive index": {"bar": "missed, with an error in a change of 4.1% among films, against a bar of 3.5% and 19% for predicting no change", "least_change_taken_as_resolved": "7%"}, "dielectric constant κ": {"bar": "missed, with an error in a change of 37% (45% among films), against a bar of 15% and 90% for predicting no change", "least_change_taken_as_resolved": "57%"}, "Tauc gap": {"bar": "missed, with an error in a change of 23%, against a bar of 9% and 39% for predicting no change", "least_change_taken_as_resolved": "26%"}, "mean bond length": {"bar": "missed, with an error in a change of 2.7% among films, against a bar of 2% and 22% for predicting no change", "least_change_taken_as_resolved": "4%"}, "mean coordination number": {"bar": "missed, with an error in a change of 13% (15% among films), against a bar of 10% and 69% for predicting no change", "least_change_taken_as_resolved": "17%"}}}, "atoms_in_the_cell": {"Al": 8, "Hf": 27, "O": 66}, "density_g_per_cm3": 8.592, "youngs_modulus_gpa": 166.441, "mean_coordination": 6.257, "mean_bond_length_angstrom": 2.071, "formation_energy_ev_per_atom": -3.6, "static_dielectric_constant": 19.079, "refractive_index": 2.045, "tauc_gap_ev": 5.564, "bulk_modulus_gpa": 122.848, "shear_modulus_gpa": 65.313, "electronic_dielectric_constant": 4.067, "hse06_gap_between_levels_at_gamma_ev": 5.338, "failures": [], "structure_from_the_learned_potential": {"cubic_cell_side_angstrom": 10.577, "positions_angstrom": {"Al": [[1.242, 7.602, 1.924], [0.356, 0.903, 5.907], [7.816, 4.89, 4.203], [5.102, 6.489, 8.634], [1.295, 9.099, 7.982], [6.675, 6.998, 5.476], [5.275, 4.182, 2.259], [5.936, 1.247, 2.082]], "Hf": [[8.432, 0.266, 3.499], [6.406, 9.095, 0.393], [2.838, 2.601, 3.708], [9.856, 7.948, 5.234], [10.151, 9.909, 0.699], [2.839, 5.11, 1.054], [10.535, 1.175, 8.917], [5.857, 0.829, 5.525], [10.428, 4.212, 2.464], [5.129, 9.229, 7.556], [4.928, 4.051, 6.217], [0.066, 6.537, 9.57], [7.66, 5.207, 0.812], [2.164, 4.251, 8.571], [7.952, 2.059, 0.035], [8.38, 9.212, 7.786], [5.284, 3.874, 9.554], [8.201, 2.411, 7.192], [2.324, 1.756, 0.645], [1.318, 10.127, 3.421], [4.584, 8.96, 3.582], [3.044, 8.788, 10.344], [0.147, 4.353, 6.055], [7.93, 5.857, 8.143], [8.662, 7.668, 2.476], [2.395, 5.962, 4.321], [3.155, 1.105, 8.12]], "O": [[3.69, 4.713, 3.11], [9.251, 2.647, 9.022], [0.498, 9.799, 9.421], [1.406, 4.057, 4.304], [6.504, 5.894, 9.688], [8.949, 5.255, 9.755], [6.47, 5.201, 5.331], [2.653, 8.123, 3.654], [1.314, 0.432, 7.325], [8.23, 9.495, 1.56], [10.116, 2.398, 6.287], [5.73, 7.585, 4.126], [4.746, 8.078, 9.484], [1.223, 5.028, 10.344], [7.91, 1.173, 5.146], [4.844, 5.192, 0.881], [2.702, 0.866, 2.497], [6.754, 9.313, 8.976], [3.087, 9.468, 8.012], [1.608, 1.229, 4.665], [6.431, 2.665, 6.286], [6.843, 9.762, 6.493], [0.089, 8.191, 3.244], [9.26, 5.783, 1.979], [0.597, 6.36, 5.265], [4.658, 9.043, 1.421], [5.902, 4.887, 7.789], [3.446, 3.332, 10.505], [6.189, 0.545, 0.488], [1.296, 5.853, 2.441], [1.702, 7.705, 9.109], [3.303, 0.373, 10.036], [1.722, 3.3, 1.893], [8.905, 7.565, 8.924], [3.728, 5.485, 9.05], [1.69, 2.298, 9.106], [4.432, 9.765, 5.434], [10.486, 10.027, 5.001], [6.865, 4.678, 2.761], [8.138, 7.414, 6.556], [4.74, 2.491, 2.416], [3.597, 5.507, 5.775], [9.373, 4.047, 4.188], [4.024, 3.073, 7.982], [10.48, 8.54, 7.053], [1.599, 9.377, 1.408], [8.695, 4.428, 6.922], [2.69, 7.146, 0.9], [8.31, 8.939, 4.104], [5.602, 7.299, 7.071], [1.81, 3.555, 6.766], [6.504, 3.461, 0.595], [7.666, 1.602, 2.206], [9.132, 3.444, 1.129], [4.976, 0.694, 7.458], [5.91, 0.111, 3.478], [6.806, 2.529, 8.91], [4.263, 2.37, 5.102], [0.448, 1.232, 0.382], [0.509, 5.418, 7.882], [10.257, 0.324, 2.578], [10.317, 7.763, 0.767], [9.18, 0.451, 7.449], [8.842, 0.27, 10.035], [8.351, 6.584, 4.276], [7.154, 7.239, 1.22]]}}, "structure_relaxed_by_dft": {"cubic_cell_side_angstrom": 10.559, "positions_angstrom": {"Al": [[1.231, 7.588, 1.912], [0.317, 0.883, 5.909], [7.803, 4.867, 4.214], [5.077, 6.486, 8.618], [1.302, 9.075, 7.963], [6.667, 6.991, 5.459], [5.261, 4.181, 2.287], [5.921, 1.249, 2.058]], "Hf": [[8.391, 0.261, 3.467], [6.381, 9.056, 0.394], [2.812, 2.594, 3.711], [9.839, 7.93, 5.243], [10.134, 9.884, 0.693], [2.848, 5.117, 1.047], [10.54, 1.172, 8.895], [5.854, 0.829, 5.515], [10.415, 4.213, 2.449], [5.125, 9.22, 7.557], [4.903, 4.037, 6.206], [0.056, 6.517, 9.544], [7.64, 5.2, 0.807], [2.163, 4.244, 8.559], [7.948, 2.041, 0.025], [8.374, 9.221, 7.805], [5.279, 3.87, 9.548], [8.194, 2.411, 7.165], [2.313, 1.757, 0.645], [1.319, 10.098, 3.427], [4.574, 8.959, 3.567], [2.996, 8.796, 10.309], [0.166, 4.338, 6.042], [7.891, 5.849, 8.119], [8.633, 7.65, 2.494], [2.391, 5.978, 4.317], [3.151, 1.121, 8.089]], "O": [[3.683, 4.722, 3.112], [9.248, 2.632, 9.003], [0.598, 9.794, 9.435], [1.406, 4.07, 4.299], [6.484, 5.898, 9.675], [8.921, 5.234, 9.717], [6.44, 5.194, 5.322], [2.635, 8.131, 3.666], [1.32, 0.437, 7.305], [8.209, 9.482, 1.556], [10.097, 2.404, 6.256], [5.723, 7.579, 4.105], [4.722, 8.07, 9.476], [1.218, 5.013, 10.33], [7.903, 1.173, 5.13], [4.863, 5.178, 0.894], [2.699, 0.858, 2.498], [6.733, 9.291, 8.971], [3.085, 9.454, 7.996], [1.557, 1.242, 4.645], [6.417, 2.666, 6.273], [6.847, 9.772, 6.504], [0.068, 8.16, 3.223], [9.244, 5.781, 1.974], [0.6, 6.357, 5.266], [4.645, 9.041, 1.43], [5.873, 4.888, 7.779], [3.447, 3.335, 10.496], [6.19, 0.536, 0.47], [1.302, 5.849, 2.435], [1.704, 7.664, 9.066], [3.313, 0.388, 10.018], [1.726, 3.294, 1.898], [8.885, 7.552, 8.925], [3.716, 5.48, 9.069], [1.704, 2.293, 9.118], [4.433, 9.753, 5.421], [10.511, 9.96, 5.01], [6.865, 4.66, 2.764], [8.117, 7.412, 6.56], [4.731, 2.489, 2.422], [3.567, 5.508, 5.792], [9.366, 4.044, 4.175], [4.019, 3.079, 7.975], [10.446, 8.522, 7.075], [1.592, 9.366, 1.411], [8.668, 4.426, 6.89], [2.687, 7.147, 0.897], [8.291, 8.927, 4.113], [5.597, 7.295, 7.055], [1.815, 3.491, 6.762], [6.51, 3.44, 0.586], [7.652, 1.611, 2.178], [9.119, 3.441, 1.118], [4.968, 0.699, 7.44], [5.922, 0.111, 3.46], [6.809, 2.531, 8.883], [4.241, 2.355, 5.102], [0.423, 1.231, 0.39], [0.514, 5.39, 7.86], [10.225, 0.294, 2.578], [10.319, 7.744, 0.743], [9.219, 0.454, 7.389], [8.844, 0.214, 9.945], [8.327, 6.564, 4.282], [7.131, 7.225, 1.227]]}}, "run_times": ["melt and quench on the learned potential PET-MAD-S 1.6 (with VASP's single points, to correct its pressure), 6 runs (98 to 101 atoms): 4,718 to 7,841 s each on 4 vCPUs (AMD EPYC).", "r²SCAN+rVV10 relaxation in VASP, 6 runs (98 to 101 atoms): 284 to 434 s each on 16 vCPUs (AMD EPYC, Intel Xeon).", "r²SCAN response to a field in VASP, 4 runs (101 atoms): 758 to 2,336 s each on 16 vCPUs (AMD EPYC, Intel Xeon).", "r²SCAN+rVV10 force constants in VASP, 4 runs (101 atoms): 535 to 995 s each on 16 vCPUs (AMD EPYC, Intel Xeon).", "r²SCAN+rVV10 elastic constants in VASP, 6 runs (98 to 101 atoms): 769 to 1,351 s each on 16 vCPUs (AMD EPYC, Intel Xeon).", "HSE06 levels in VASP, 4 runs (101 atoms): 175 to 377 s each on 16 vCPUs (AMD EPYC, Intel Xeon).", "r²SCAN optical spectrum in VASP, 4 runs (101 atoms): 574 to 747 s each on 16 vCPUs (AMD EPYC, Intel Xeon)."]}